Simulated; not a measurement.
{"formula": "Y6AuTe2", "space_group": "Pnma", "property": "magnetic moments under pressure", "method": {"name": "r²SCAN+rVV10, from cells of slightly less and more volume with the shape and atoms relaxed, at 0 K", "program": "dft", "known_error": "In our tests of r²SCAN on three strongly magnetic metals, the net moment's fall with pressure was within 12% of the measured one in two of them, but three times too small in YFe₂, and in 29 crystals whose d ln m/d ln V was 1 or more, another meta-GGA found no magnetic order in half, and typically differed by a factor of two in the rest."}, "notes": ["The values leave out spin–orbit coupling."], "caution": "The crystal's structure or ground state is in some doubt; see the notes after the results.", "values": {"log_moment_slope_with_log_volume": 2.6, "hydrostatic_bulk_modulus_GPa": 62.9}, "structure": {"cell": {"a": 21.76, "b": 4.069, "c": 11.573}, "sites": [["Y", "4c", 0.0055, 0.25, 0.113], ["Y", "4c", 0.11, 0.25, 0.8083], ["Y", "4c", 0.1595, 0.25, 0.5279], ["Y", "4c", 0.2647, 0.25, 0.2447], ["Y", "4c", 0.358, 0.25, 0.5645], ["Y", "4c", 0.4737, 0.25, 0.8787], ["Au", "4c", 0.4247, 0.25, 0.1285], ["Te", "4c", 0.124, 0.25, 0.268], ["Te", "4c", 0.236, 0.25, 0.9589]], "relaxed_in": "r²SCAN+rVV10", "starting_structure": "a calculated one from the Materials Cloud three-dimensional crystals database, as copied in the data set Massive Atomic Diversity"}, "ground_state": {"method": "r²SCAN+rVV10", "program": "dft", "energy_above_hull_meV_per_atom": 0, "magnetic_order": "ferromagnetic"}, "notes_on_the_results": {"notes": ["With 2% less and more volume (steps of 0.02 in ln V), and the shape and atoms relaxed, in the same magnetic order, the pressure changes by +1.31 and −1.21 GPa, which is a bulk modulus of 62.9 GPa. Each 1% of volume changes a by 0.31%, b by 0.31% and c by 0.38%.", "The integral of the spin density's size, which is 0.17 μB per atom, changes by −5.51% when squeezed and by +4.91% when stretched, so d ln m/d ln V is 2.60. The net moment changes by −0.031 and +0.020 μB per formula unit.", "The remaining notes are on the crystal's structure and ground state.", "Learned potentials relaxed some other structures of this formula and put them higher, and DFT didn't calculate them, so one may still be lower.", "DFT often gives a metal weak moments that the real one lacks, so this one's may not be real."]}, "run_times": {"this_property": ["r²SCAN+rVV10 relaxation in a fixed cell, 6 runs (36 atoms, 96 k-points, spin-polarised): from 7.0 min (3 steps) to 16 min (5 steps) on 16 vCPUs, summing to 66 min."]}}